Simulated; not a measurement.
{"formula": "Y3Fe7Co2", "space_group": "R-3m", "property": "Bader charges", "method": {"name": "r²SCAN, with Bader's analysis of the density", "program": "our DFT code", "known_error": "In our tests on over 100 crystals, our DFT code's and VASP's mean charges of an element differed by 0.01 e in the median, and by about 0.3 e at most, in perchlorates, where our DFT code's match a calculation with all the electrons."}, "notes": ["Sites are numbered by element in the order of the structure's list, and are given only where an element's atoms differ by 0.05 e or more.", "A Bader charge is not an oxidation state: in a salt it's usually smaller, and in an alloy it also counts how the atoms share the space.", "Our own script averages the atoms' charges, and gives any maximum of the density on a bond between two like atoms of a non-metal or metalloid to those atoms.", "Electrons between the atoms, as in an electride, count as an atom's unless the density has a maximum there.", "The remaining notes are on the crystal's structure and ground state.", "r²SCAN puts the magnetic metals Cr, Fe and Co too low in energy beside many of their compounds, so one that has been made can seem unstable, most of all where that element is among its competing phases.", "r²SCAN can give a metal moments that are too large, or that the real one lacks, and can choose the wrong order."], "structure": {"cell": {"a": 5.171, "c": 24.262}, "sites": [["Y", "3a", 0, 0, 0], ["Y", "6c", 0, 0, 0.1423], ["Fe", "3b", 0, 0, 0.5], ["Fe", "18h", 0.1658, 0.8342, 0.4132], ["Co", "6c", 0, 0, 0.3326]], "relaxed_in": "r²SCAN", "starting_structure": "a calculated one from the Alexandria database"}, "values": {"mean_charges_e": {"Y": 1.5, "Fe": -0.48, "Co": -0.58}, "charges_of_unlike_sites_e": {"Y1": 1.65, "Y2": 1.43, "Fe1": -0.69, "Fe2": -0.44}, "mean_basin_volumes_Å3": {"Y": 15.1, "Fe": 16.0, "Co": 15.0}}, "ground_state": {"method": "r²SCAN", "program": "our DFT code", "energy_above_hull_meV_per_atom": 54, "magnetic_order": "ferrimagnetic"}, "run_times": {"this_property": ["Our DFT code, r²SCAN single point with Bader charges (12 atoms, 500 k-points, spin-polarised): 34 s on 16 vCPUs (AMD EPYC)."]}}